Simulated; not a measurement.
{"formula": "MgGeN2", "space_group": "Pna2_1", "property": "electronic permittivity and Born charges", "method": {"name": "HSE06 perturbation theory, with the ions held, on the structure from r²SCAN", "program": "dft", "known_error": "In our tests of HSE06 on 19 crystals without moments, the electronic permittivity was typically 2% from the measured one, and at worst 35% too low."}, "notes": ["The indices and the reflectance, at normal incidence, hold well below the gap and above the vibrations, and the polarisability is by Clausius and Mossotti's relation. A single permittivity is a mean over directions, and the single index and the reflectance follow from the mean electronic permittivity. The principal indices are listed lowest first, and the birefringence is their spread.", "Tensors have x along a and y in the plane of a and b, and a Born tensor is that of the atom at its site's listed position, with a row for each direction of the field. An element's sites are numbered in the structure's order.", "The structure's stability wasn't tested in HSE06.", "The remaining notes are on the crystal's structure and ground state.", "The gap in r²SCAN is typically 20 to 30% too narrow, by our tests."], "values": {"electronic_permittivity": 4.48, "refractive_index": 2.12, "principal_refractive_indices": [2.091, 2.128, 2.13], "birefringence": 0.039, "reflectance_below_the_gap": 0.128, "electronic_polarisability_Å3_per_formula_unit": 6.02, "electronic_permittivity_tensor": [[4.54, 0, 0], [0, 4.37, 0], [0, 0, 4.53]], "born_charges_e": [{"site": "Mg", "mean": 1.95, "tensor": [[1.86, 0.14, 0.01], [-0.06, 1.96, 0.07], [-0.07, -0.1, 2.02]]}, {"site": "Ge", "mean": 3.12, "tensor": [[3.21, -0.38, -0.08], [0.27, 2.99, -0.38], [0.17, 0.34, 3.17]]}, {"site": "N1", "mean": -2.52, "tensor": [[-2.09, -0.05, 0.14], [-0.3, -2.49, 0.4], [0.15, 0.41, -2.96]]}, {"site": "N2", "mean": -2.55, "tensor": [[-2.97, 0.33, -0.09], [0.46, -2.46, -0.11], [-0.02, -0.1, -2.23]]}]}, "structure": {"cell": {"a": 5.498, "b": 6.606, "c": 5.171}, "sites": [["Mg", "4a", 0.0849, 0.1234, 0], ["Ge", "4a", 0.0736, 0.6258, 0.0078], ["N", "4a", 0.0598, 0.6066, 0.3673], ["N", "4a", 0.1006, 0.1439, 0.406]], "relaxed_in": "r²SCAN", "starting_structure": "a calculated one from the Materials Project"}, "ground_state": {"method": "r²SCAN", "program": "dft", "energy_above_hull_meV_per_atom": 0, "magnetic_order": "none"}, "notes_on_the_results": {"notes": ["The field's k-mesh was a little too coarse. So the response is corrected by two thirds of the change that r²SCAN shows from that mesh to a converged one, since HSE06's electronic permittivity changed by about that share in our tests. Uncorrected, its mean is 4.45.", "The remaining notes are on the crystal's structure and ground state.", "An estimate puts this formula's other structure higher. It rests on a stored DFT result in the DFT code's r²SCAN+rVV10, shifted by a fit to the scale of the DFT code's r²SCAN. Only the shift depends on a structure that a learned potential relaxed."]}, "run_times": {"this_property": ["HSE06 single point (16 atoms, 3×3×3 k-mesh): 18 s on 16 vCPUs (AMD EPYC).", "HSE06 DFPT permittivity and Born charges with their ground state (16 atoms, 3×3×3 k-mesh): 5.0 min on 16 vCPUs (AMD EPYC).", "r²SCAN DFPT permittivity and Born charges with their ground state, 2 runs (16 atoms): 20 s (3×3×3 k-mesh) and 3.7 min (54 k-points, 360-point k-mesh for the field's response in a reduced basis) on 16 vCPUs.", "Together these used 2.5 vCPU-hours."]}}